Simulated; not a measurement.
{"formula": "La2MgMoO6", "space_group": "P2_1/c", "property": "band gap and magnetic moments under pressure", "method": {"name": "r²SCAN+U (U = 2.7 eV on Mo), from cells of slightly less and more volume with the shape and atoms relaxed, at 0 K", "program": "dft", "known_error": "In our tests of r²SCAN on nine mostly stiff crystals without moments, the gap's dE/d ln V was on average 1.0 eV from the measured one and its dE/dP 7 meV per GPa, though a soft crystal's error per GPa can be many times that, and those tests say nothing of a magnet's slopes."}, "notes": ["The remaining notes are on the crystal's structure and ground state.", "The gap in r²SCAN+U may be too narrow, but a U on Mo or W can also open a gap in a crystal that is really a metal.", "r²SCAN+U can choose the wrong magnetic order, or give one to a crystal that really has none."], "caution": "Some of these results are doubtful; see the notes after them.", "structure": {"cell": {"a": 5.643, "b": 5.705, "c": 9.675, "beta": 125.12}, "sites": [["La", "4e", 0.2356, 0.0417, 0.7477], ["Mg", "2a", 0, 0, 0], ["Mo", "2d", 0.5, 0, 0.5], ["O", "4e", 0.1556, 0.2099, 0.4508], ["O", "4e", 0.25, 0.7159, 0.4536], ["O", "4e", 0.342, 0.0222, 0.2538]], "relaxed_in": "r²SCAN+U (U = 2.7 eV on Mo)", "starting_structure": "a calculated one from the Alexandria database"}, "values": {"gap_slope_with_pressure_meV_per_GPa": -1.1, "gap_slope_with_log_volume_eV": 0.18, "least_direct_gap_slope_with_log_volume_eV": 0.05, "log_moment_slope_with_log_volume": 0.18, "hydrostatic_bulk_modulus_GPa": 155}, "ground_state": {"method": "r²SCAN+U", "program": "dft", "energy_above_hull_meV_per_atom": 0, "band_gap_eV": 1.6, "magnetic_order": "antiferromagnetic"}, "notes_on_the_results": {"notes": ["With 2% less and more volume (steps of 0.02 in ln V), and the shape and atoms relaxed, in the same magnetic order, the pressure changes by +3.23 and −2.96 GPa, which is a bulk modulus of 155 GPa. Each 1% of volume changes a by 0.23%, b by 0.42% and c by 0.29%, and the angles too.", "The r²SCAN+U gap changes by −3 meV when squeezed and by +4 meV when stretched, so dE/d ln V is 0.18 eV and dE/dP is −1.1 meV per GPa.", "The least direct gap changes by 0 meV when squeezed and by +2 meV when stretched, so its dE/d ln V is 0.05 eV and its dE/dP is −0.3 meV per GPa. The two sides differ, so that slope is rough.", "The integral of the spin density's size, which is 0.21 μB per atom, changes by −0.35% when squeezed and by +0.35% when stretched, so d ln m/d ln V is 0.18.", "A slope of under 1 eV in the volume is within the method's error, so even its sign is unsure."]}, "run_times": {"this_property": ["r²SCAN+U relaxation in a fixed cell, 7 runs (40 atoms, 84 k-points, spin-polarised): from 4.1 min (2 steps) to 7.4 min (6 steps) on 16 vCPUs (AMD EPYC), summing to 40 min.", "r²SCAN+U single point with band energies, 3 runs (40 atoms, 84 k-points, bands at 42 k-points, spin-polarised): 81 s to 2.3 min each on 16 vCPUs (AMD EPYC), summing to 5.3 min.", "Together these used 12 vCPU-hours."]}}